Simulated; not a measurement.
{"fragment": "H", "formula": "H", "covered_by": "chd*, 4 in the cell, or 2.5 a nm²", "abbreviations": {"chd": "1,3-cyclohexadiene, C6H8"}, "face": "Ru(0001)", "about": "Part of a network of reactions for the thermal atomic layer deposition of Ru on itself. The slab was cut from the crystal at rev-vdW-DF2's lattice (a = 2.711, c = 4.276 Å), and is 6.4 Å thick, with its lowest 50% of atoms held. In rev-vdW-DF2's tests of this slab with Cl, CO and an adatom, a finer k-mesh than the energies' moved an energy of adsorption by up to 0.01 eV (0.5%), a wider cell (where the site was the same) by 0.01 eV (0.6%), and more held layers by 0.07 eV (3.3%), where the percentages are of those energies' mean size.", "method": "Plane-wave PAW DFT in our DFT code. rev-vdW-DF2 made the structures and vibrations, from starts that learned potentials proposed, and r²SCAN+rVV10, optB88-vdW and RPBE are single points on those structures. optB88-vdW is close kin to rev-vdW-DF2, so their agreement shows little. RPBE has no dispersion, so it binds large fragments too weakly, to the slab and to each other. A star marks what is adsorbed. Energies are electronic, with no zero-point energy unless they say so. PET-MAD ran with D3 dispersion. The slab is Ru100, with its lowest 50 atoms held, in a cell of 1.59 nm² by 25 Å, with a dipole correction. Its k-mesh is 2×2 shifted for structures and 3×3 shifted for energies, which are extrapolated from a Gaussian smearing of 0.2 eV. Each energy had a search for lower electronic states. rev-vdW-DF2's also tested for a magnet, and the other methods have spin only where it found one. In a bond or a structure the slab's atoms are marked (s) and the layer's (l), and z is from the slab's highest atom under the layer alone. Atoms count as bonded within 1.22 times the sum of their covalent radii plus 0.1 Å, and hollows of different stacking aren't told apart. Wavenumbers are with the slab held still, so by the reduced mass the stretch of a bond to one of its atoms is too low, by up to about half where that atom is much the lighter. The layer is held still too, so the stretch of a heavy atom's bond to one of its light atoms can be several times too low. The layer's copies are spectators, and whatever the equation names is added to them. Every structure has that same count, which stay whole on the slab but are arranged anew, and its energy is taken against the layer alone, as its own search arranged it, which needn't be the lowest way. What is added can squeeze the spectators into the rest of a small cell, which can cost more than on a wide face at this coverage. Only a metal atom that is added, bare or in a complex, may bond to spectators, and not if one of its ligands is their like. Any other bond to one counts as another species, and so as another step. Whether such a layer would form, or last at a process's temperature, isn't tested here.", "the_layer_alone_in_rev-vdW-DF2": {"copies_by_their_bonds": {"C to 1 Ru (×4)": 3, "C to 1 Ru (×3); C to 2 Ru; H to 1 Ru": 1}}, "known_errors": ["Against 9 binding energies of H, O and small molecules on Ru, Rh and Ir, derived from measurements, the mean absolute error was 0.33 eV (29% of the mean size) in rev-vdW-DF2, 0.49 (43%) in r²SCAN+rVV10, 0.33 (29%) in optB88-vdW and 0.29 (25%) in RPBE. In rev-vdW-DF2, all of them were too strong. RPBE's error is mostly that of NH₃ and two alkanes, which it binds too weakly or not at all. In rev-vdW-DF2, 7 differences between them of over 0.2 eV (0.61 on average) were 25% off, and 100% had the right sign. So rev-vdW-DF2 missed our pass mark (0.2 eV and 25%, with differences under 50% off and 85% right in sign). Trends between faces are barely tested. No measured case had a halogen, a precursor or a large ligand, or was on Mo or a compound.", "That check is of clean faces. Among spectators only two values were checked, water's binding among O on Ru and CO's barrier to burning among O on Rh (with 0.44 of a layer, against the measured 0.5), and the mean absolute error was 0.18 eV (20% of the mean size) in rev-vdW-DF2, 0.33 (37%) in r²SCAN+rVV10, 0.18 (21%) in optB88-vdW and 0.27 (30%) in RPBE. These are too few for a pass.", "A lower arrangement may exist. A fragment that is no step's reactant has seldom had such a start.", "Of 161 random states and tops on covered faces, a search twice as long from another seed found one lower by over 0.1 eV for 29 (18%), by 1.12 eV at most, and only a higher one for 25. It found one for 1 of the 2 that had none.", "In 14 random cases with no spin in the narrower cells, VASP's r²SCAN+rVV10 gave the saddles' heights over their two ends within 0.008 eV of this program's on average (1.0% of their mean size), and 0.04 eV at worst."], "search": "The learned potential PET-MAD relaxed 56 starts, and then 32 changes to the lowest. Another learned potential relaxed the lowest again. DFT relaxed 4 of the proposed structures.", "reaction": "0.5 H2(g) → H*", "its_energy_eV": {"covered": {"rev-vdW-DF2": -0.5, "r²SCAN+rVV10": -0.59, "optB88-vdW": -0.45, "RPBE": -0.32, "range": "0.27 eV, 58% of their mean size (0.14 eV without RPBE)", "signs": "agree"}, "clean": {"rev-vdW-DF2": -0.62, "r²SCAN+rVV10": -0.73, "optB88-vdW": -0.56, "RPBE": -0.47}}, "rise_from_the_clean_face_eV": {"rev-vdW-DF2": 0.12, "r²SCAN+rVV10": 0.14, "optB88-vdW": 0.11, "RPBE": 0.15, "range": "0.04 eV, 31% of their mean size (0.03 eV without RPBE)", "signs": "agree"}, "in_rev-vdW-DF2": {"bonded": "H to 3 Ru", "bonded_on_the_clean_face": "H to 3 Ru", "bonds_to_the_slab_Å": {"H1–Ru(s)": [1.89, 1.89, 1.91]}, "bader_charge_e": -0.27, "work_function_eV": {"the_layer_alone": 3.67, "with_it": 3.69}, "wavenumbers_cm-1": "804 870 1142", "to_the_nearest_spectators_Å": ["H1–H(l) 2.11", "H1–H(l) 2.36", "H1–H(l) 3.04"], "structure_Å": "H1 0.00 0.00 0.90; Ru(s) -0.04 -1.59 -0.14; Ru(s) -1.37 0.74 -0.16; Ru(s) 1.36 0.76 -0.16; H(l) 0.44 -1.69 2.09; H(l) -1.15 1.58 2.22; H(l) -1.49 -1.63 2.99"}, "notes": ["Some of the clean face's values are from a cell of another width."], "run_times": ["a search for a fragment's layers with the learned potential PET-MAD (226 atoms): 4,389 s on 16 vCPUs (AMD EPYC).", "anneals by molecular dynamics, and relaxations with a learned potential, and not DFT (156 atoms): 50 s on one shared H100.", "relaxations with a learned potential, and not DFT, 2 runs (156 to 157 atoms): 2 s each on one shared H100.", "rev-vdW-DF2 relaxation of a slab in our DFT code, 8 runs (156 to 157 atoms): 300 to 400 s each on 16 vCPUs (AMD EPYC, Intel Xeon).", "rev-vdW-DF2 single point on a slab in our DFT code, with a search for lower electronic states, 3 runs (156 to 157 atoms): 81 to 1,081 s each on 16 vCPUs (AMD EPYC, Intel Xeon).", "a search for a fragment's poses with the learned potential PET-MAD (101 atoms): 45 s on 16 vCPUs (AMD EPYC).", "a search for a fragment's poses among spectators with the learned potential PET-MAD (157 atoms): 566 s on 16 vCPUs (AMD EPYC).", "r²SCAN+rVV10 single point on a slab in our DFT code, with a search for lower electronic states, 2 runs (156 to 157 atoms): 338 to 397 s each on 16 vCPUs (AMD EPYC).", "optB88-vdW single point on a slab in our DFT code, with a search for lower electronic states, 2 runs (156 to 157 atoms): 117 to 171 s each on 16 vCPUs (AMD EPYC).", "RPBE single point on a slab in our DFT code, with a search for lower electronic states, 2 runs (156 to 157 atoms): 87 to 268 s each on 16 vCPUs (AMD EPYC, Intel Xeon).", "rev-vdW-DF2 force constants of an adsorbate by finite differences in our DFT code (157 atoms): 274 s on 16 vCPUs (AMD EPYC)."]}